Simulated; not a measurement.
{"formula": "MnNi3", "space_group": "Pmmm", "property": "magnetic ground state among collinear orders", "method": {"name": "r²SCAN", "program": "dft", "known_error": "On metals of V to Ni other than oxides and halides in our tests, it told rightly whether a magnet has a net moment or is an antiferromagnet in 82 of 96, made strong magnets' net moments 14% too large on average, and gave moments to 13 of 22 that have no magnetic order. Its competing phases and elements may have used any of our builds. Put on one zero, their energies agreed within 0.13 meV per atom in nine of ten, but about one magnetic run in fifty ended in another state."}, "notes": ["The moments are spins alone, and a site's is that within a sphere whose radius is about 0.4 of its atom's shortest bond.", "A label such as Ni1 counts that element's sites, in the structure's order.", "Moments that are too large can reverse the polarisation's sign, as they do in iron.", "In our tests r²SCAN made most magnetic metals' net moments too large, a few by over half. A weak moment can be several times too large, and even a large one may not be real."], "caution": "Some of these results are doubtful; see the notes after them.", "structure": {"cell": {"a": 2.581, "b": 3.432, "c": 5.096}, "sites": [["Mn", "1a", 0, 0, 0], ["Ni", "1c", 0, 0, 0.5], ["Ni", "2t", 0.5, 0.5, 0.2621]], "relaxed_in": "r²SCAN", "starting_structure": "a calculated one from the Alexandria database"}, "values": {"magnetic_order": "ferromagnetic", "kind_of_order_is_decided_in_this_method": true, "net_moment_μB_per_formula_unit": 5.6, "magnetisation_T": 1.45, "site_moments_μB": {"Mn": 3.56, "Ni1": 0.81, "Ni2": 0.7}, "spin_polarisation_at_fermi_level_percent": -54, "list_of_orders": [{"order": "parallel spins", "energy_meV_per_magnetic_atom": 0}, {"order": "spins opposed in half of the Mn–Mn pairs at 2.58 Å, none at 3.43 Å and none at 5.09 Å", "energy_meV_per_magnetic_atom": 23}, {"order": "spins opposed in all of the Mn–Mn pairs at 2.58 Å, none at 3.43 Å and all at 5.09 Å", "energy_meV_per_magnetic_atom": 31}, {"order": "spins opposed in all of the Mn–Mn pairs at 2.58 Å, none at 3.43 Å and none at 5.09 Å", "energy_meV_per_magnetic_atom": 34}]}, "measured": ["Measured on MnNi3 (Pm-3m): ordered moment 3.18 μB (for Mn, ordered alloy, average Mn moment).", "Measured on Ni3Mn (phase not stated): ordered moment 3.2 μB (for Mn, ordered alloy, approximate, neutron diffraction and magnetization).", "Measured on Ni3Mn (Pm-3m): ordered moment 3.18 μB (powder, for Mn, ordered, W = 0.905, neutron diffraction).", "Measured on Ni3Mn (Pm-3m): saturation magnetisation 1.13 T (aged for maximum atomic ordering, approximate value).", "Measured on Ni3Mn (L1_2, Pm-3m): saturation magnetisation 1 T.", "Measured on MnNi3 (Cu3Au(L1_2) type, ordered, Pm-3m): saturation magnetisation 1.09 T (extrapolated to 0 K, highest reported value).", "Measured on Ni3Mn (phase not stated): saturation moment per atom 1.02 μB.", "Measured on Ni3Mn (Pm-3m): saturation moment per atom 1.015 μB (ordered, annealed 3 weeks at 470 C, extrapolated to infinite field and 0 K, specific magnetization)."], "ground_state": {"method": "r²SCAN", "program": "dft", "energy_above_hull_meV_per_atom": 93}, "notes_on_the_results": {"notes": ["By their coarse meshes of k-points, the list's energies can be several meV off.", "The polarisation is averaged over about 0.1 eV, and is negative since it favours the minority spin.", "The crystal lies 93 meV per atom above another structure of this formula, a measured one (COD 1523338) in space group Pm-3m.", "This is the lowest state found from 11 collinear starts. The list's distances and energies, per Mn or Ni atom, are from rougher runs with fewer k-points, on the structure relaxed from parallel spins. With the two compared states relaxed and with the full k-points, the best other state of short period (spins opposed in all of the pairs at 2.58 Å, none at 3.43 Å and all at 5.09 Å) lies 27 meV per Mn or Ni atom higher. An order that turns over less often, as with two layers up and two down, or unevenly, as with one spin in four, lies closer to parallel spins, at +19.5 meV per Mn or Ni atom with the full k-points, but isn't counted as the best other state. The list leaves out further states, from +41 up."]}}